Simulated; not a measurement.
{"formula": "ZrCl3", "space_group": "P6_3/mcm", "property": "plasma frequency and Fermi velocity", "method": {"name": "r²SCAN+rVV10", "program": "The DFT code and BoltzTraP2 26.3.1", "known_error": "In our tests on 28 metals, its plasma frequencies missed the measured ones by 13% in the median and were mostly too high, most of all in the magnets Fe and FeSn, at 1.7 and 2.6 times the measured."}, "notes": ["These are the figures of the magnetic order that is given, and can change much with that order.", "The remaining notes are on the crystal's structure and ground state.", "Without a U, r²SCAN+rVV10 can turn an insulating oxide or halide with moments into a metal.", "r²SCAN+rVV10 can give a metal moments that are too large, or that the real one lacks, and can choose the wrong order."], "caution": "Some of these results are doubtful; see the notes after them.", "values": {"plasma_frequency_eV": null, "rms_fermi_velocity_1e5_m_per_s": null, "resistivity_times_mean_free_path_1e-16_ohm_m2": null, "spin_polarisation_of_current_percent": null}, "structure": {"cell": {"a": 6.343, "c": 6.018}, "sites": [["Zr", "2b", 0, 0, 0], ["Cl", "6g", 0.3236, 0, 0.25]], "relaxed_in": "r²SCAN+rVV10", "starting_structure": "a calculated one from the Materials Project"}, "ground_state": {"method": "r²SCAN+rVV10", "program": "dft", "energy_above_hull_meV_per_atom": 9, "magnetic_order": "ferromagnetic", "kind_of_order_is_decided_in_this_method": false}, "notes_on_the_results": {"notes": ["BoltzTraP2 interpolated the bands from 9610 irreducible k-points. The sums over the Fermi surface are at 300 K, without spin–orbit coupling. The plasma frequency is Drude's, unscreened. All electrons are taken to have one mean free path λ, which isn't calculated. Correlations that make electrons heavier are left out. The figures below failed a check, so they are only a guide, and aren't given as values.", "The plasma frequency is 0.18 eV in the ab plane and 4.81 along c, with a root mean square of 2.78. The root-mean-square velocity is 8.36 × 10⁵ m/s.", "The resistivity times λ is 1400 × 10⁻¹⁶ Ω m² in the ab plane and 22.9 along c, with a harmonic mean of 66.6. A product of over 999 isn't given as a value, since it is only rough, and the k-mesh's noise can make it far too low.", "The mean plasma frequency is 1.95 eV for the majority spin and 1.98 eV for the minority spin, which add in squares. In these sums the two spins have 0.07 and 0.04 states per eV and atom, with root-mean-square velocities of 7.37 and 9.86 × 10⁵ m/s. With one relaxation time, the current's spin polarisation is 1%, in favour of the minority spin.", "These figures aren't settled: between the two densest k-meshes that were used, the lowest, the middle and the highest plasma frequency differ by 0.00, 0.00 and 0.33 eV, and their root mean square by 7%.", "A plasma frequency under 0.2 eV may be mostly the k-mesh's noise.", "The remaining notes are on the crystal's structure and ground state.", "Another structure of this formula, one from the Materials Project in space group P-1, lies 5 meV per atom below the crystal."]}, "run_times": {"this_property": ["r²SCAN+rVV10 single point with band energies, 26 runs (8 atoms, 8×8×8 k-mesh, spin-polarised): from 8 s (bands at 50 k-points) to 38 s (bands at 961 k-points) on 16 vCPUs (AMD EPYC), summing to 12 min.", "BoltzTraP2, band interpolation and Boltzmann transport, 5 runs (8 atoms): from 6 s (11 bands, 96 irreducible k-points) to 28 s (12 bands, 1,360 irreducible k-points) on 4 vCPUs (AMD EPYC), summing to 58 s.", "BoltzTraP2, band interpolation and Boltzmann transport, 2 runs (8 atoms, 12 bands): 1.7 min (3,542 irreducible k-points) and 9.7 min (9,610 irreducible k-points) on 32 vCPUs.", "Together these used 9.3 vCPU-hours."]}}